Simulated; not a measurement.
{"formula": "MnBr2Cl", "space_group": "Pnna", "property": "band gap", "method": {"name": "HSE06, without phonons or spin–orbit coupling", "program": "dft", "known_error": "We have no test on such magnets, and in our tests on 44 magnetic insulators of 3d metals HSE06 missed the measured gap by 0.7 eV on average."}, "notes": ["HSE06 can hold up moments and open a false gap in a compound that is really a metal, as many with one d electron or a mixed valence are.", "The remaining notes are on the crystal's structure and ground state.", "r²SCAN+U+rVV10 can choose the wrong magnetic order, or give one to a crystal that really has none."], "caution": "The crystal's structure or ground state is in some doubt; see the notes after the results.", "values": {"band_gap_eV": 0.33, "gap_type": "direct", "valence_top_at": "Γ", "conduction_bottom_at": "Γ", "least_direct_gap_eV": 0.33, "sizes_of_the_largest_moments_within_atomic_spheres_μB": {"Mn": 3.97, "Br": 0.1}}, "structure": {"cell": {"a": 6.312, "b": 5.973, "c": 10.803}, "sites": [["Mn", "4c", 0.25, 0, 0.0971], ["Br", "8e", 0.0693, 0.2369, 0.9181], ["Cl", "4d", 0.0943, 0.25, 0.25]], "relaxed_in": "r²SCAN+U+rVV10 (U = 1.7 eV on Mn)", "starting_structure": "a calculated one from the Alexandria database"}, "ground_state": {"method": "r²SCAN+U+rVV10", "program": "dft", "energy_above_hull_meV_per_atom": 111, "band_gap_eV": 0.0, "magnetic_order": "ferromagnetic"}, "notes_on_the_results": {"notes": ["Both edges belong to the majority spin.", "The remaining notes are on the crystal's structure and ground state.", "The crystal comes out as a metal with its U, which suits insulators: a U favours moments, and an order of charges or orbitals that would open a gap can be missed."]}, "run_times": {"this_property": ["HSE06 single point with band energies, 3 runs (16 atoms, 54 k-points, spin-polarised): from 47 s (bands at 5 k-points) to 97 s (bands at 10 k-points) on 32 vCPUs, summing to 3.5 min.", "PBEsol+U single point, 2 runs (16 atoms, 8 k-points, spin-polarised): 9 s each on 4 vCPUs (AMD EPYC).", "PBEsol+U search for the lowest filling of the orbitals (16 atoms, 8 k-points, spin-polarised, light settings): 8 s on 4 vCPUs (AMD EPYC).", "Together these used 1.9 vCPU-hours."]}}